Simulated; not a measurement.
{"formula": "Gd6NiTe2", "space_group": "P-62m", "property": "Mössbauer parameters", "of": {"nucleus": "155Gd"}, "method": {"name": "r²SCAN+rVV10", "program": "dft", "known_error": "In our tests its isomer shifts missed 17 measured ones by 0.02 mm/s on average, of a range of 0.7."}, "notes": ["The parameters are for atoms at rest. Velocities are for the γ ray of 86.5 keV. The coupling is eQVzz, for the ground level's tabulated quadrupole moment Q of +1270 mb (Stone, IAEA, INDC(NDS)-0833, 2021). A site's number counts its element's sites in the structure's order.", "The isomer shift is against a source in SmPd₃, from the density at the nucleus by a straight line that is fitted to the measured shifts of 17 sites. Thirteen of those sites are in closely related silicides, and none is in an oxide. In our tests on three metals, Vzz was 0.4 to 1.6 times the measured one.", "Spin–orbit coupling is left out, which can move the gradients at and beside Gd and Te. In our tests it moved some heavy elements' by next to nothing, and Bi's in Bi₂Se₃ by over half.", "The gradients are those of the magnetic state, whose order, uneven filling of the orbitals or slight distortion can give a site a gradient or an asymmetry that the structure's symmetry forbids."], "caution": "The crystal's structure or ground state is in some doubt; see the notes after the results.", "structure": {"cell": {"a": 8.378, "c": 3.992}, "sites": [["Gd", "3f", 0.4085, 0, 0], ["Gd", "3g", 0.7637, 0, 0.5], ["Ni", "1a", 0, 0, 0], ["Te", "2d", "1/3", "2/3", 0.5]], "relaxed_in": "r²SCAN+rVV10", "starting_structure": "a calculated one from the Open Quantum Materials Database"}, "values": {"sites": {"Gd1": {"isomer_shift_mm_per_s": 0.41, "quadrupole_coupling_mm_per_s": -2.87, "Vzz_1e21_V_per_m2": -6.52, "asymmetry": 0.41, "Vzz_axis": "at right angles to c (towards a neighbouring Ni)"}, "Gd2": {"isomer_shift_mm_per_s": 0.12, "quadrupole_coupling_mm_per_s": -4.37, "Vzz_1e21_V_per_m2": -9.94, "asymmetry": 0.34, "Vzz_axis": "along c"}}, "mean_isomer_shift_mm_per_s": 0.26}, "ground_state": {"method": "r²SCAN+rVV10", "program": "dft", "energy_above_hull_meV_per_atom": 0, "magnetic_order": "ferromagnetic"}, "notes_on_the_results": {"notes": ["No hyperfine field is given, since in our tests at Eu and Gd its contact part was 3 to 8 times the whole measured field.", "The remaining notes are on the crystal's structure and ground state.", "r²SCAN+rVV10 can choose the wrong magnetic order in a metal."]}, "run_times": {"this_property": ["r²SCAN+rVV10 single point with electric field gradients, 2 runs (9 atoms, spin-polarised): 96 s (1,024 k-points) and 2.6 min (2,100 k-points) on 16 vCPUs (AMD EPYC)."]}}